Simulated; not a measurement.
{"formula": "Rh6GaAl5", "space_group": "Cmmm", "property": "relaxed structure and formation energy", "method": {"name": "r²SCAN", "program": "dft", "known_error": "On alloys and other crystals with few anions or none in our tests, it missed measured formation enthalpies by 0.05 eV per atom and volumes by 1.5% on average. Its competing phases and elements may have used any of our builds. Put on one zero, their energies agreed within 0.13 meV per atom in nine of ten, but about one magnetic run in fifty ended in another state."}, "notes": ["A learned potential took the relaxation's first steps, and DFT finished it. No distortion of lower symmetry was looked for, except any that an order of spins or orbitals brings, so the crystal may be unstable against one.", "The hull is built from a list of measured and predicted phases of these elements, in the same method. Most of those were relaxed by a learned potential and then loosely by DFT, which in a few left the potential's cell as it was.", "In our tests the cohesive energies of 22 transition metals missed by 0.4 eV per atom on average, and a compound carries its elements' errors in proportion.", "The states at the Fermi level are averaged over about 0.1 eV.", "A label such as Rh1 counts that element's sites, in the structure's order.", "The formation energy is relative to fcc Rh, α-Ga and fcc Al.", "Our list of phases has no other structure of this formula, so none was compared."], "values": {"formation_energy_eV_per_atom": -1.093, "energy_above_hull_meV_per_atom": 1, "cohesive_energy_eV_per_atom": 5.55, "band_gap_eV": 0.0, "states_at_fermi_level_per_eV_per_atom": 0.24, "unenhanced_sommerfeld_coefficient_mJ_per_K2_per_mol_of_atoms": 0.56, "density_g_per_cm3": 8.58, "volume_Å3_per_atom": 13.25, "magnetic_order": "none", "dimensions_of_bonding": 3, "is_polar": false, "nearest_neighbours_Å": {"Rh–Al": 2.57, "Rh–Ga": 2.58}, "neighbours": {"Rh1": "6 Al (4 at 2.58 and 2 at 2.59 Å), 2 Ga at 2.58 Å and 6 Rh (1 at 2.97, 4 at 2.98 and 1 at 2.99 Å)", "Rh2": "7 Al (1 at 2.57 and 6 at 2.58 Å), 1 Ga at 2.59 Å and 6 Rh (1 at 2.97 and 5 at 2.98 Å)", "Ga": "8 Rh (4 at 2.58 and 4 at 2.59 Å) and 6 Al (2 at 2.98 and 4 at 2.99 Å)", "Al1": "8 Rh at 2.58 Å, 2 Ga at 2.98 Å and 4 Al at 2.99 Å", "Al2": "8 Rh (2 at 2.57, 4 at 2.58 and 2 at 2.59 Å), 4 Al (2 at 2.97 and 2 at 2.98 Å) and 2 Ga at 2.99 Å", "Al3": "8 Rh at 2.58 Å and 6 Al (4 at 2.98 and 2 at 2.99 Å)"}, "lowest_mixture_of_other_formulas": [{"formula": "RhAl", "space_group": "Pm-3m", "share_of_atoms": 0.667, "formation_energy_eV_per_atom": -1.167, "structure_is_from": "the Materials Project"}, {"formula": "Rh2GaAl", "space_group": "P4/mmm", "share_of_atoms": 0.333, "formation_energy_eV_per_atom": -0.947, "structure_is_by_analogy": true}], "energy_above_that_mixture_meV_per_atom": 1}, "structure": {"cell": {"a": 4.219, "b": 12.656, "c": 5.957}, "sites": [["Rh", "4k", 0, 0, 0.2506], ["Rh", "8n", 0, 0.3331, 0.2504], ["Ga", "2b", 0.5, 0, 0], ["Al", "2c", 0.5, 0, 0.5], ["Al", "4i", 0, 0.1676, 0], ["Al", "4j", 0, 0.1669, 0.5]], "relaxed_in": "r²SCAN", "before_relaxation": {"source": "a calculated one from the Alexandria database", "space_group": "Cmmm", "cell": {"a": 4.252, "b": 12.755, "c": 6.018}, "sites": [["Rh", "4k", 0, 0, 0.251], ["Rh", "8n", 0, 0.3329, 0.2506], ["Ga", "2b", 0.5, 0, 0], ["Al", "2c", 0.5, 0, 0.5], ["Al", "4i", 0, 0.1676, 0], ["Al", "4j", 0, 0.1668, 0.5]]}}, "notes_on_the_results": {"notes": ["The relaxed crystal is itself among the listed phases, one from Alexandria.", "No lower state came from starting with parallel spins."]}, "run_times": {"relaxation_and_ground_state": ["The learned potential PET-MAD, first guess at the structure, which DFT may not use (12 atoms): 13 s on 4 vCPUs (AMD EPYC).", "r²SCAN single point, 5 runs (12 atoms): from 11 s (72 k-points, spin-polarised) to 24 s (540 k-points) on 4 vCPUs (AMD EPYC), summing to 77 s.", "r²SCAN relaxation, 2 runs (12 atoms): 12 s (270 k-points, 6 steps) and 12 s (540 k-points, 4 steps) on 16 vCPUs (AMD EPYC).", "r²SCAN single point with band energies (12 atoms, 320 k-points, bands at 244 k-points): 14 s on 16 vCPUs (AMD EPYC).", "Together these used 16 vCPU-minutes."]}}